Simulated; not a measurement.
{"formula": "Mg2Pd3Pt4", "space_group": "C2/m", "property": "electric field gradients and quadrupole couplings", "method": {"name": "r²SCAN", "program": "our DFT code", "known_error": "These runs use's own PAW data, which differ from the ground state's."}, "notes": ["The gradients are for atoms at rest. Vzz is the tensor's principal value of largest size. A coupling is the size of eQVzz/h, for the isotope's tabulated quadrupole moment Q (Stone, IAEA, INDC(NDS)-0833, 2021). A site's number counts its element's sites in the structure's order.", "Spin–orbit coupling is left out, which can move the gradients at and beside Pt. In our tests it moved some heavy elements' by next to nothing, and Bi's in Bi₂Se₃ by over half."], "caution": "Some of these results are doubtful; see the notes after them.", "structure": {"cell": {"a": 8.832, "b": 3.948, "c": 8.329, "beta": 109.25}, "sites": [["Mg", "4i", 0.3361, 0, 0.7795], ["Pd", "2a", 0, 0, 0], ["Pd", "4i", 0.3334, 0, 0.4473], ["Pt", "4i", 0.0048, 0, 0.6681], ["Pt", "4i", 0.3322, 0, 0.1104]], "relaxed_in": "r²SCAN", "starting_structure": "a calculated one from the Alexandria database"}, "values": {"sites": {"Mg": {"Vzz_1e21_V_per_m2": -0.44, "asymmetry": 0.24, "isotope": "25Mg", "quadrupole_coupling_size_MHz": 2.12, "highest_NQR_line_MHz": 0.628}, "Pd1": {"Vzz_1e21_V_per_m2": 3.52, "asymmetry": 0.97, "isotope": "105Pd", "quadrupole_coupling_size_MHz": 56.2, "highest_NQR_line_MHz": 14.9}, "Pd2": {"Vzz_1e21_V_per_m2": 2.22, "asymmetry": 0.62, "isotope": "105Pd", "quadrupole_coupling_size_MHz": 35.5, "highest_NQR_line_MHz": 9.99}, "Pt1": {"Vzz_1e21_V_per_m2": 3.49, "asymmetry": 0.68, "Vzz_axis": "at 50° to its shortest bond (to Mg)"}, "Pt2": {"Vzz_1e21_V_per_m2": 4.18, "asymmetry": 0.29, "Vzz_axis": "at 83° to its shortest bond (to Pt)"}}}, "ground_state": {"method": "r²SCAN", "program": "our DFT code", "energy_above_hull_meV_per_atom": 34, "magnetic_order": "none"}, "notes_on_the_results": {"notes": ["By Löwdin's projections in our DFT code, Pt1's d orbitals hold 9.16 electrons, and dxy + dx²−y² − (dxz + dyz)/2 − dz² is −0.06, with z along the axis of Vzz; Pt2's d orbitals hold 9.17 electrons, and dxy + dx²−y² − (dxz + dyz)/2 − dz² is −0.17, with z along the axis of Vzz. These counts move charge from anions to cations, so they compare only between sites with like neighbours, and to about 0.03 electron. A positive imbalance makes Vzz more positive, but uneven p orbitals, which aren't counted, often outweigh it.", "The gradient at Pd1, Pd2, Pt1 and Pt2 is what is left of large parts that cancel. In our repeats of gradients over 0.3 × 10²¹ V/m² that passed our other checks, our DFT code's and VASP's sizes differed by over a quarter at 3 of 36 sites of Pd.", "At Mg, Pd1 and Pd2, a coarser mesh of k-points may change the gradient by up to a quarter, or by 0.04 × 10²¹ V/m² where it is small.", "We haven't compared a gradient at Pt1 and Pt2 with measurement, so the known error doesn't cover it.", "Where the asymmetry is near 1, Vzz's sign and axis say little."]}, "run_times": {"this_property": ["Our DFT code, r²SCAN single point with electric field gradients (9 atoms, 3,267 k-points): 71 s on 16 vCPUs (Intel Xeon).", "Our DFT code, r²SCAN single point with electric field gradients on a coarser k-mesh as a check (9 atoms, 1,512 k-points): 3.1 min on 4 vCPUs (Intel Xeon).", "Our DFT code, r²SCAN single point (9 atoms, 675 k-points): 17 s on 16 vCPUs (AMD EPYC).", "Together these used 36 vCPU-minutes."]}}